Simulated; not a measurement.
{"material": "amorphous Sm₀.₆Lu₀.₄O₁.₀₉N₀.₂₇ on 4H-SiC", "family": "amorphous insulators on GaN and silicon carbide", "design": {"channel": "4H-SiC", "host": "Sm", "guest": "Lu", "share": 0.4, "nitrogen": 0.2}, "what": "one periodic stack of amorphous Sm₀.₆Lu₀.₄O₁.₀₉N₀.₂₇ and 4H-SiC(0001), with two interfaces", "formula": "Lu16Sm24C120H24N14O51Si120", "method": "Quenched from the melt with the learned potential PET-MAD, and partly relaxed in r²SCAN (our DFT code) with the channel's inner planes held. The barriers use this stack's line-up, HSE06 edges for the channel, and dielectric-dependent PBE0 edges for the vibrating glass. The channel is two mirrored halves, whose backs are capped with hydrogen and face each other across a gap.", "check_against_measurements": {"summary": "Barriers for holes were compared with 18 photoemission values from three groups, mostly of simple oxides on GaN. A change of insulator within one group's values was 0.63 eV off, against 1.03 eV for predicting no change, but among the metal oxides alone it was hardly better than predicting no change. Barriers for electrons failed the same check (1.6 eV off, no better than no change), and oxynitrides, the interface's own dipole and the other properties are unchecked.", "properties": {"barrier for holes": {"bar": "missed, with an error in a change of 0.63 eV, where 0.5 was allowed and predicting no change gives 1.03", "least_change_taken_as_resolved": "0.65 eV"}}, "failed": {"barrier for electrons": "an error in a change of 1.63 eV, against a bar of 0.50 and 1.60 for predicting no change"}}, "known_limit": "Against 12 measured cases on GaN and SiC, ten of this method's conduction edges were within about 0.8 eV, as often high as low. MgO's was about 3 eV too low, and that of an oxide of Al and Ti 1.5 eV too high. So a change in the barrier for electrons between insulators was no better than predicting none. Where our DFT code holds a lanthanide's 4f shell in the core, it uses pslibrary's PAW files with an added f projector. That projector was set by agreement with VASP, so a repeat in VASP isn't wholly independent.", "caveats": ["The learned potential treated Sm as Y. DFT has Sm with its 4f shell in the core, so the edges leave out any 4f levels.", "By our own rule, a cell is partly crystallised if its cations' strongest Bragg peak is over half a perfect crystal's. Glassy ones have 0.15 to 0.4 of it, and some lie between.", "The hybrid's gaps of these glasses can miss those of real films by about 2 eV either way. Silica's is 9.9 eV against a measured 8.9 (Afanas'ev and Stesmans, 2000), and MgO's barriers on GaN are 2.3 eV for holes and 0.1 for electrons, against a measured 1.2 and 2.8 (Supardan and colleagues, 2019)."], "quench_ps": 13.8, "partly_crystallised": false, "strongest_bragg_peak_of_the_cations": 0.461, "barriers_ev": {"electrons": 0.506, "holes": 0.013}, "r2scan_gap_at_one_k_point_ev": 1.19, "largest_force_left_ev_angstrom": 0.493, "structure_from_learned_potential": {"lattice_angstrom": [[9.228, 5.328, 0.0], [-9.228, 5.328, 0.0], [0.0, 0.0, 47.021]], "sites_fractional": [["Si", 0.0003, 0.5127, 0.5856], ["Si", 0.1721, 0.8452, 0.5826], ["Si", 0.9912, 0.999, 0.5843], ["Si", 0.1681, 0.336, 0.5852], ["Si", 0.3301, 0.6682, 0.5846], ["Si", 0.3381, 0.1727, 0.5782], ["Si", 0.4987, 0.5032, 0.5819], ["Si", 0.6604, 0.8352, 0.5846], ["Si", 0.5037, 0.0133, 0.5821], ["Si", 0.6695, 0.3453, 0.5825], ["Si", 0.8337, 0.6732, 0.5831], ["Si", 0.8337, 0.1731, 0.585], ["C", 0.1672, 0.6742, 0.57], ["C", 0.3367, 0.0055, 0.5675], ["C", 0.1625, 0.1663, 0.5701], ["C", 0.3316, 0.5018, 0.5695], ["C", 0.4979, 0.8393, 0.5703], ["C", 0.503, 0.3404, 0.5679], ["C", 0.6658, 0.672, 0.5697], ["C", 0.8294, 0.0038, 0.5708], ["C", 0.6716, 0.1768, 0.5697], ["C", 0.8348, 0.508, 0.5692], ["C", 0.0008, 0.8392, 0.5698], ["C", 0.0009, 0.3396, 0.5717], ["Si", 0.1665, 0.6677, 0.5299], ["Si", 0.3337, 0.0002, 0.5283], ["Si", 0.1657, 0.1663, 0.5295], ["Si", 0.3324, 0.5002, 0.5297], ["Si", 0.4994, 0.834, 0.53], ["Si", 0.5005, 0.3344, 0.5284], ["Si", 0.6664, 0.6678, 0.5296], ["Si", 0.8326, 0.0008, 0.53], ["Si", 0.6684, 0.1686, 0.5295], ["Si", 0.834, 0.5015, 0.5295], ["Si", 0.0, 0.8342, 0.5296], ["Si", 0.0002, 0.3347, 0.5306], ["C", 0.1667, 0.5, 0.516], ["C", 0.3333, 0.8333, 0.516], ["C", 0.1667, 1.0, 0.516], ["C", 0.3333, 0.3333, 0.516], ["C", 0.5, 0.6667, 0.516], ["C", 0.5, 0.1667, 0.516], ["C", 0.6667, 0.5, 0.516], ["C", 0.8333, 0.8333, 0.516], ["C", 0.6667, 1.0, 0.516], ["C", 0.8333, 0.3333, 0.516], ["C", 0.0, 0.6667, 0.516], ["C", 0.0, 0.1667, 0.516], ["Si", 0.1667, 0.5, 0.4757], ["Si", 0.3333, 0.8333, 0.4757], ["Si", 0.1667, 1.0, 0.4757], ["Si", 0.3333, 0.3333, 0.4757], ["Si", 0.5, 0.6667, 0.4757], ["Si", 0.5, 0.1667, 0.4757], ["Si", 0.6667, 0.5, 0.4757], ["Si", 0.8333, 0.8333, 0.4757], ["Si", 0.6667, 1.0, 0.4757], ["Si", 0.8333, 0.3333, 0.4757], ["Si", 0.0, 0.6667, 0.4757], ["Si", 0.0, 0.1667, 0.4757], ["C", 0.1667, 0.6667, 0.4623], ["C", 0.3333, 0.0, 0.4623], ["C", 0.1667, 0.1667, 0.4623], ["C", 0.3333, 0.5, 0.4623], ["C", 0.5, 0.8333, 0.4623], ["C", 0.5, 0.3333, 0.4623], ["C", 0.6667, 0.6667, 0.4623], ["C", 0.8333, 0.0, 0.4623], ["C", 0.6667, 0.1667, 0.4623], ["C", 0.8333, 0.5, 0.4623], ["C", 0.0, 0.8333, 0.4623], ["C", 0.0, 0.3333, 0.4623], ["Si", 0.1667, 0.6667, 0.4222], ["Si", 0.3333, 0.0, 0.4222], ["Si", 0.1667, 0.1667, 0.4222], ["Si", 0.3333, 0.5, 0.4222], ["Si", 0.5, 0.8333, 0.4222], ["Si", 0.5, 0.3333, 0.4222], ["Si", 0.6667, 0.6667, 0.4222], ["Si", 0.8333, 0.0, 0.4222], ["Si", 0.6667, 0.1667, 0.4222], ["Si", 0.8333, 0.5, 0.4222], ["Si", 0.0, 0.8333, 0.4222], ["Si", 0.0, 0.3333, 0.4222], ["C", 1.0, 0.5, 0.4089], ["C", 0.1667, 0.8333, 0.4089], ["C", 0.0, 0.0, 0.4089], ["C", 0.1667, 0.3333, 0.4089], ["C", 0.3333, 0.6667, 0.4089], ["C", 0.3333, 0.1667, 0.4089], ["C", 0.5, 0.5, 0.4089], ["C", 0.6667, 0.8333, 0.4089], ["C", 0.5, 1.0, 0.4089], ["C", 0.6667, 0.3333, 0.4089], ["C", 0.8333, 0.6667, 0.4089], ["C", 0.8333, 0.1667, 0.4089], ["Si", 1.0, 0.5, 0.3686], ["Si", 0.1667, 0.8333, 0.3686], ["Si", 0.0, 0.0, 0.3686], ["Si", 0.1667, 0.3333, 0.3686], ["Si", 0.3333, 0.6667, 0.3686], ["Si", 0.3333, 0.1667, 0.3686], ["Si", 0.5, 0.5, 0.3686], ["Si", 0.6667, 0.8333, 0.3686], ["Si", 0.5, 1.0, 0.3686], ["Si", 0.6667, 0.3333, 0.3686], ["Si", 0.8333, 0.6667, 0.3686], ["Si", 0.8333, 0.1667, 0.3686], ["C", 0.1667, 0.6667, 0.3552], ["C", 0.3333, 0.0, 0.3552], ["C", 0.1667, 0.1667, 0.3552], ["C", 0.3333, 0.5, 0.3552], ["C", 0.5, 0.8333, 0.3552], ["C", 0.5, 0.3333, 0.3552], ["C", 0.6667, 0.6667, 0.3552], ["C", 0.8333, 0.0, 0.3552], ["C", 0.6667, 0.1667, 0.3552], ["C", 0.8333, 0.5, 0.3552], ["C", 0.0, 0.8333, 0.3552], ["C", 0.0, 0.3333, 0.3552], ["H", 0.1667, 0.6667, 0.3324], ["H", 0.3333, 0.0, 0.3324], ["H", 0.1667, 0.1667, 0.3324], ["H", 0.3333, 0.5, 0.3324], ["H", 0.5, 0.8333, 0.3324], ["H", 0.5, 0.3333, 0.3324], ["H", 0.6667, 0.6667, 0.3324], ["H", 0.8333, 0.0, 0.3324], ["H", 0.6667, 0.1667, 0.3324], ["H", 0.8333, 0.5, 0.3324], ["H", 0.0, 0.8333, 0.3324], ["H", 0.0, 0.3333, 0.3324], ["Si", 0.0029, 0.5008, 0.9993], ["Si", 0.1673, 0.8322, 0.0001], ["Si", 0.0011, 0.0085, 0.9995], ["Si", 0.1691, 0.3382, 0.9986], ["Si", 0.3373, 0.6686, 0.0008], ["Si", 0.3308, 0.1651, 0.0041], ["Si", 0.498, 0.4905, 0.9996], ["Si", 0.6677, 0.8372, 0.9955], ["Si", 0.4985, 0.006, 0.9997], ["Si", 0.6714, 0.3328, 0.0008], ["Si", 0.8317, 0.6631, 0.9979], ["Si", 0.8356, 0.1677, 0.9996], ["C", 0.1683, 0.6667, 0.0135], ["C", 0.3309, 0.9981, 0.0144], ["C", 0.1673, 0.1714, 0.014], ["C", 0.3364, 0.5004, 0.0134], ["C", 0.5025, 0.8386, 0.0125], ["C", 0.5026, 0.3303, 0.0143], ["C", 0.665, 0.6651, 0.011], ["C", 0.8321, 0.9997, 0.0129], ["C", 0.6683, 0.1666, 0.0138], ["C", 0.8361, 0.5015, 0.0132], ["C", 0.9988, 0.8347, 0.0118], ["C", 0.0016, 0.3348, 0.0132], ["Si", 0.1667, 0.6664, 0.0535], ["Si", 0.3329, 0.9993, 0.0542], ["Si", 0.1665, 0.1676, 0.0539], ["Si", 0.3339, 0.5001, 0.0534], ["Si", 0.5013, 0.8347, 0.0528], ["Si", 0.5005, 0.3331, 0.0542], ["Si", 0.6664, 0.667, 0.0522], ["Si", 0.8324, 0.9993, 0.0529], ["Si", 0.6672, 0.1664, 0.0536], ["Si", 0.834, 0.5006, 0.0533], ["Si", 0.9991, 0.8333, 0.0527], ["Si", 0.0003, 0.3336, 0.0532], ["C", 0.1667, 0.5, 0.0668], ["C", 0.3333, 0.8333, 0.0668], ["C", 0.1667, 1.0, 0.0668], ["C", 0.3333, 0.3333, 0.0668], ["C", 0.5, 0.6667, 0.0668], ["C", 0.5, 0.1667, 0.0668], ["C", 0.6667, 0.5, 0.0668], ["C", 0.8333, 0.8333, 0.0668], ["C", 0.6667, 1.0, 0.0668], ["C", 0.8333, 0.3333, 0.0668], ["C", 0.0, 0.6667, 0.0668], ["C", 0.0, 0.1667, 0.0668], ["Si", 0.1667, 0.5, 0.1071], ["Si", 0.3333, 0.8333, 0.1071], ["Si", 0.1667, 1.0, 0.1071], ["Si", 0.3333, 0.3333, 0.1071], ["Si", 0.5, 0.6667, 0.1071], ["Si", 0.5, 0.1667, 0.1071], ["Si", 0.6667, 0.5, 0.1071], ["Si", 0.8333, 0.8333, 0.1071], ["Si", 0.6667, 1.0, 0.1071], ["Si", 0.8333, 0.3333, 0.1071], ["Si", 0.0, 0.6667, 0.1071], ["Si", 0.0, 0.1667, 0.1071], ["C", 0.1667, 0.6667, 0.1205], ["C", 0.3333, 0.0, 0.1205], ["C", 0.1667, 0.1667, 0.1205], ["C", 0.3333, 0.5, 0.1205], ["C", 0.5, 0.8333, 0.1205], ["C", 0.5, 0.3333, 0.1205], ["C", 0.6667, 0.6667, 0.1205], ["C", 0.8333, 0.0, 0.1205], ["C", 0.6667, 0.1667, 0.1205], ["C", 0.8333, 0.5, 0.1205], ["C", 0.0, 0.8333, 0.1205], ["C", 0.0, 0.3333, 0.1205], ["Si", 0.1667, 0.6667, 0.1607], ["Si", 0.3333, 0.0, 0.1607], ["Si", 0.1667, 0.1667, 0.1607], ["Si", 0.3333, 0.5, 0.1607], ["Si", 0.5, 0.8333, 0.1607], ["Si", 0.5, 0.3333, 0.1607], ["Si", 0.6667, 0.6667, 0.1607], ["Si", 0.8333, 0.0, 0.1607], ["Si", 0.6667, 0.1667, 0.1607], ["Si", 0.8333, 0.5, 0.1607], ["Si", 0.0, 0.8333, 0.1607], ["Si", 0.0, 0.3333, 0.1607], ["C", 1.0, 0.5, 0.1739], ["C", 0.1667, 0.8333, 0.1739], ["C", 0.0, 0.0, 0.1739], ["C", 0.1667, 0.3333, 0.1739], ["C", 0.3333, 0.6667, 0.1739], ["C", 0.3333, 0.1667, 0.1739], ["C", 0.5, 0.5, 0.1739], ["C", 0.6667, 0.8333, 0.1739], ["C", 0.5, 1.0, 0.1739], ["C", 0.6667, 0.3333, 0.1739], ["C", 0.8333, 0.6667, 0.1739], ["C", 0.8333, 0.1667, 0.1739], ["Si", 1.0, 0.5, 0.2142], ["Si", 0.1667, 0.8333, 0.2142], ["Si", 0.0, 0.0, 0.2142], ["Si", 0.1667, 0.3333, 0.2142], ["Si", 0.3333, 0.6667, 0.2142], ["Si", 0.3333, 0.1667, 0.2142], ["Si", 0.5, 0.5, 0.2142], ["Si", 0.6667, 0.8333, 0.2142], ["Si", 0.5, 1.0, 0.2142], ["Si", 0.6667, 0.3333, 0.2142], ["Si", 0.8333, 0.6667, 0.2142], ["Si", 0.8333, 0.1667, 0.2142], ["C", 0.1667, 0.6667, 0.2276], ["C", 0.3333, 0.0, 0.2276], ["C", 0.1667, 0.1667, 0.2276], ["C", 0.3333, 0.5, 0.2276], ["C", 0.5, 0.8333, 0.2276], ["C", 0.5, 0.3333, 0.2276], ["C", 0.6667, 0.6667, 0.2276], ["C", 0.8333, 0.0, 0.2276], ["C", 0.6667, 0.1667, 0.2276], ["C", 0.8333, 0.5, 0.2276], ["C", 0.0, 0.8333, 0.2276], ["C", 0.0, 0.3333, 0.2276], ["H", 0.1667, 0.6667, 0.2504], ["H", 0.3333, 0.0, 0.2504], ["H", 0.1667, 0.1667, 0.2504], ["H", 0.3333, 0.5, 0.2504], ["H", 0.5, 0.8333, 0.2504], ["H", 0.5, 0.3333, 0.2504], ["H", 0.6667, 0.6667, 0.2504], ["H", 0.8333, 0.0, 0.2504], ["H", 0.6667, 0.1667, 0.2504], ["H", 0.8333, 0.5, 0.2504], ["H", 0.0, 0.8333, 0.2504], ["H", 0.0, 0.3333, 0.2504], ["O", 0.3928, 0.6282, 0.8396], ["Sm", 0.8034, 0.4478, 0.7056], ["Sm", 0.6434, 0.0265, 0.9367], ["O", 0.6708, 0.3324, 0.9663], ["Lu", 0.7866, 0.9815, 0.6498], ["Lu", 0.2632, 0.4545, 0.7676], ["N", 0.6588, 0.8401, 0.9593], ["Lu", 0.1097, 0.0664, 0.7634], ["O", 0.1718, 0.8314, 0.9655], ["O", 0.0188, 0.6041, 0.7234], ["O", 0.0512, 0.4638, 0.8378], ["Sm", 0.2139, 0.1376, 0.6326], ["O", 0.1151, 0.2659, 0.8946], ["O", 0.0491, 0.4785, 0.9107], ["O", 0.6468, 0.5163, 0.733], ["O", 0.8273, 0.171, 0.6212], ["O", 0.2509, 0.0074, 0.7817], ["O", 0.5444, 0.1294, 0.7875], ["O", 0.1936, 0.4616, 0.681], ["N", 0.1734, 0.3192, 0.6213], ["Sm", 0.6199, 0.332, 0.7646], ["O", 0.4851, 0.4565, 0.965], ["O", 0.4673, 0.4942, 0.7849], ["Sm", 0.0075, 0.8569, 0.9432], ["O", 0.8558, 0.6643, 0.6791], ["N", 0.1075, 0.9956, 0.7201], ["O", 0.8471, 0.3082, 0.6765], ["Sm", 0.6298, 0.2139, 0.8776], ["O", 0.6144, 0.3629, 0.9107], ["Lu", 0.0142, 0.2829, 0.9318], ["O", 0.5317, 0.5919, 0.6722], ["O", 0.4165, 0.6006, 0.7325], ["Lu", 0.6658, 0.0376, 0.8082], ["N", 0.8312, 0.4536, 0.7811], ["O", 0.8392, 0.6563, 0.9628], ["O", 0.6631, 0.361, 0.6167], ["O", 0.725, 0.6226, 0.8284], ["N", 0.2892, 0.207, 0.676], ["Sm", 0.6149, 0.6885, 0.7601], ["Sm", 0.0282, 0.7182, 0.6466], ["Sm", 0.3948, 0.856, 0.6436], ["O", 0.007, 0.5042, 0.9645], ["N", 0.994, 0.5293, 0.6212], ["Sm", 0.8265, 0.4489, 0.932], ["O", 0.7646, 0.2214, 0.8375], ["O", 0.2741, 0.1018, 0.9136], ["O", 0.1703, 0.343, 0.9645], ["O", 0.1978, 0.0141, 0.8519], ["O", 0.8358, 0.1701, 0.9652], ["O", 0.2421, 0.2949, 0.7364], ["Lu", 0.6706, 0.5445, 0.6474], ["O", 0.1923, 0.881, 0.6171], ["O", 0.8377, 0.6851, 0.6176], ["Sm", 0.4695, 0.801, 0.8718], ["O", 0.0209, 0.7077, 0.8145], ["Sm", 0.8422, 0.475, 0.8258], ["Lu", 0.8959, 0.8276, 0.7136], ["N", 0.4904, 0.9956, 0.8964], ["Sm", 0.4841, 0.4855, 0.8311], ["Lu", 0.3502, 0.5088, 0.6446], ["O", 0.6533, 0.8348, 0.6192], ["Lu", 0.3754, 0.0843, 0.8206], ["Sm", 0.0195, 0.3763, 0.6456], ["Lu", 0.0057, 0.6576, 0.7673], ["Sm", 0.2973, 0.0148, 0.7002], ["O", 0.6138, 0.3674, 0.6759], ["O", 0.8426, 0.9958, 0.8218], ["Lu", 0.2488, 0.9191, 0.8867], ["O", 0.0715, 0.7638, 0.9112], ["N", 0.8491, 0.9929, 0.6959], ["Lu", 0.3958, 0.9002, 0.7686], ["O", 0.2337, 0.3385, 0.8438], ["O", 0.6016, 0.0004, 0.6694], ["Sm", 0.4538, 0.2342, 0.9427], ["O", 0.4126, 0.916, 0.7246], ["O", 0.3409, 0.6648, 0.9663], ["N", 0.3818, 0.6333, 0.9054], ["O", 0.0132, 0.0315, 0.9655], ["Sm", 0.1997, 0.67, 0.9326], ["O", 0.6082, 0.907, 0.7665], ["Sm", 0.6526, 0.2175, 0.6497], ["Sm", 0.2377, 0.661, 0.7112], ["Sm", 0.2188, 0.6811, 0.8221], ["Lu", 0.2683, 0.2126, 0.8745], ["Sm", 0.4508, 0.4361, 0.7059], ["O", 0.4894, 0.0328, 0.9655], ["Sm", 0.1018, 0.1891, 0.7001], ["O", 0.5003, 0.493, 0.6163], ["O", 0.5049, 0.0433, 0.6163], ["O", 0.9829, 0.9988, 0.6199], ["Sm", 0.66, 0.032, 0.7163], ["O", 0.0953, 0.2463, 0.7861], ["O", 0.668, 0.2332, 0.7282], ["Lu", 0.8919, 0.8194, 0.8137], ["O", 0.4401, 0.9151, 0.8237], ["N", 0.3253, 0.6599, 0.6202], ["N", 0.2282, 0.6641, 0.7726], ["N", 0.2275, 0.8105, 0.6762], ["Lu", 0.1948, 0.4857, 0.8757], ["N", 0.8845, 0.8176, 0.7655], ["O", 0.7897, 0.2338, 0.9136], ["Lu", 0.4946, 0.6345, 0.9423], ["N", 0.4833, 0.2791, 0.8482], ["O", 0.242, 0.7322, 0.8689], ["Sm", 0.0092, 0.2398, 0.8275]]}, "structure_after_r2scan": {"lattice_angstrom": [[9.228, 5.328, 0.0], [-9.228, 5.328, 0.0], [0.0, 0.0, 47.021]], "sites_fractional": [["Si", 0.9943, 0.4983, 0.5864], ["Si", 0.1678, 0.8376, 0.582], ["Si", 0.9939, 0.9952, 0.5837], ["Si", 0.1709, 0.3316, 0.5855], ["Si", 0.3247, 0.661, 0.585], ["Si", 0.3334, 0.1683, 0.571], ["Si", 0.4992, 0.5016, 0.5814], ["Si", 0.6579, 0.829, 0.5838], ["Si", 0.5017, 0.0127, 0.5825], ["Si", 0.6682, 0.3406, 0.5823], ["Si", 0.8349, 0.67, 0.5826], ["Si", 0.8341, 0.1672, 0.5846], ["C", 0.1619, 0.6664, 0.5705], ["C", 0.3339, 0.0012, 0.5672], ["C", 0.1622, 0.1634, 0.569], ["C", 0.3318, 0.4991, 0.5694], ["C", 0.4946, 0.8366, 0.5711], ["C", 0.5006, 0.3358, 0.5676], ["C", 0.6661, 0.6682, 0.5692], ["C", 0.8291, 0.9983, 0.5707], ["C", 0.671, 0.1729, 0.5699], ["C", 0.8336, 0.5028, 0.5692], ["C", 0.0007, 0.8357, 0.569], ["C", 0.0018, 0.3332, 0.5716], ["Si", 0.1647, 0.6655, 0.5303], ["Si", 0.3332, 0.9984, 0.5274], ["Si", 0.1642, 0.1661, 0.5283], ["Si", 0.3324, 0.5003, 0.5297], ["Si", 0.4989, 0.8337, 0.5303], ["Si", 0.5013, 0.3349, 0.5276], ["Si", 0.6666, 0.6675, 0.5294], ["Si", 0.8322, 0.9992, 0.53], ["Si", 0.6689, 0.168, 0.5296], ["Si", 0.8345, 0.5006, 0.5296], ["Si", 0.9995, 0.8331, 0.5293], ["Si", 0.0007, 0.3341, 0.5307], ["C", 0.1667, 0.5, 0.516], ["C", 0.3333, 0.8333, 0.516], ["C", 0.1667, 1.0, 0.516], ["C", 0.3333, 0.3333, 0.516], ["C", 0.5, 0.6667, 0.516], ["C", 0.5, 0.1667, 0.516], ["C", 0.6667, 0.5, 0.516], ["C", 0.8333, 0.8333, 0.516], ["C", 0.6667, 1.0, 0.516], ["C", 0.8333, 0.3333, 0.516], ["C", 0.0, 0.6667, 0.516], ["C", 0.0, 0.1667, 0.516], ["Si", 0.1667, 0.5, 0.4757], ["Si", 0.3333, 0.8333, 0.4757], ["Si", 0.1667, 1.0, 0.4757], ["Si", 0.3333, 0.3333, 0.4757], ["Si", 0.5, 0.6667, 0.4757], ["Si", 0.5, 0.1667, 0.4757], ["Si", 0.6667, 0.5, 0.4757], ["Si", 0.8333, 0.8333, 0.4757], ["Si", 0.6667, 1.0, 0.4757], ["Si", 0.8333, 0.3333, 0.4757], ["Si", 0.0, 0.6667, 0.4757], ["Si", 0.0, 0.1667, 0.4757], ["C", 0.1667, 0.6667, 0.4623], ["C", 0.3333, 0.0, 0.4623], ["C", 0.1667, 0.1667, 0.4623], ["C", 0.3333, 0.5, 0.4623], ["C", 0.5, 0.8333, 0.4623], ["C", 0.5, 0.3333, 0.4623], ["C", 0.6667, 0.6667, 0.4623], ["C", 0.8333, 0.0, 0.4623], ["C", 0.6667, 0.1667, 0.4623], ["C", 0.8333, 0.5, 0.4623], ["C", 0.0, 0.8333, 0.4623], ["C", 0.0, 0.3333, 0.4623], ["Si", 0.1667, 0.6667, 0.4222], ["Si", 0.3333, 0.0, 0.4222], ["Si", 0.1667, 0.1667, 0.4222], ["Si", 0.3333, 0.5, 0.4222], ["Si", 0.5, 0.8333, 0.4222], ["Si", 0.5, 0.3333, 0.4222], ["Si", 0.6667, 0.6667, 0.4222], ["Si", 0.8333, 0.0, 0.4222], ["Si", 0.6667, 0.1667, 0.4222], ["Si", 0.8333, 0.5, 0.4222], ["Si", 0.0, 0.8333, 0.4222], ["Si", 0.0, 0.3333, 0.4222], ["C", 1.0, 0.5, 0.4089], ["C", 0.1667, 0.8333, 0.4089], ["C", 0.0, 0.0, 0.4089], ["C", 0.1667, 0.3333, 0.4089], ["C", 0.3333, 0.6667, 0.4089], ["C", 0.3333, 0.1667, 0.4089], ["C", 0.5, 0.5, 0.4089], ["C", 0.6667, 0.8333, 0.4089], ["C", 0.5, 1.0, 0.4089], ["C", 0.6667, 0.3333, 0.4089], ["C", 0.8333, 0.6667, 0.4089], ["C", 0.8333, 0.1667, 0.4089], ["Si", 1.0, 0.5, 0.3686], ["Si", 0.1667, 0.8333, 0.3686], ["Si", 0.0, 0.0, 0.3686], ["Si", 0.1667, 0.3333, 0.3686], ["Si", 0.3333, 0.6667, 0.3686], ["Si", 0.3333, 0.1667, 0.3686], ["Si", 0.5, 0.5, 0.3686], ["Si", 0.6667, 0.8333, 0.3686], ["Si", 0.5, 1.0, 0.3686], ["Si", 0.6667, 0.3333, 0.3686], ["Si", 0.8333, 0.6667, 0.3686], ["Si", 0.8333, 0.1667, 0.3686], ["C", 0.1667, 0.6667, 0.3552], ["C", 0.3333, 0.0, 0.3552], ["C", 0.1667, 0.1667, 0.3552], ["C", 0.3333, 0.5, 0.3552], ["C", 0.5, 0.8333, 0.3552], ["C", 0.5, 0.3333, 0.3552], ["C", 0.6667, 0.6667, 0.3552], ["C", 0.8333, 0.0, 0.3552], ["C", 0.6667, 0.1667, 0.3552], ["C", 0.8333, 0.5, 0.3552], ["C", 0.0, 0.8333, 0.3552], ["C", 0.0, 0.3333, 0.3552], ["H", 0.1667, 0.6667, 0.3324], ["H", 0.3333, 0.0, 0.3324], ["H", 0.1667, 0.1667, 0.3324], ["H", 0.3333, 0.5, 0.3324], ["H", 0.5, 0.8333, 0.3324], ["H", 0.5, 0.3333, 0.3324], ["H", 0.6667, 0.6667, 0.3324], ["H", 0.8333, 0.0, 0.3324], ["H", 0.6667, 0.1667, 0.3324], ["H", 0.8333, 0.5, 0.3324], ["H", 0.0, 0.8333, 0.3324], ["H", 0.0, 0.3333, 0.3324], ["Si", 0.0018, 0.5003, 0.9996], ["Si", 0.1657, 0.8279, 0.9997], ["Si", 0.0003, 0.0024, 0.9986], ["Si", 0.1673, 0.3366, 0.999], ["Si", 0.3392, 0.6668, 0.0005], ["Si", 0.3302, 0.1631, 0.01], ["Si", 0.4955, 0.4853, 0.001], ["Si", 0.6688, 0.8309, 0.996], ["Si", 0.4983, 0.0051, 0.0008], ["Si", 0.6709, 0.331, 0.0011], ["Si", 0.8326, 0.6635, 0.9974], ["Si", 0.8342, 0.1677, 0.9999], ["C", 0.1698, 0.6651, 0.0133], ["C", 0.3289, 0.9953, 0.0147], ["C", 0.1654, 0.168, 0.0136], ["C", 0.3348, 0.4978, 0.0137], ["C", 0.5032, 0.8373, 0.0123], ["C", 0.5018, 0.3267, 0.0154], ["C", 0.6639, 0.6606, 0.0115], ["C", 0.8335, 0.9987, 0.0122], ["C", 0.6678, 0.1653, 0.0143], ["C", 0.8349, 0.5005, 0.0131], ["C", 0.9997, 0.8331, 0.0119], ["C", 0.0008, 0.3335, 0.0134], ["Si", 0.1667, 0.6659, 0.0533], ["Si", 0.3323, 0.9981, 0.055], ["Si", 0.1652, 0.1669, 0.0545], ["Si", 0.3334, 0.5002, 0.0535], ["Si", 0.5017, 0.8345, 0.0527], ["Si", 0.5013, 0.3332, 0.0553], ["Si", 0.6662, 0.6663, 0.0524], ["Si", 0.8324, 0.9987, 0.0526], ["Si", 0.6677, 0.1663, 0.0538], ["Si", 0.834, 0.5003, 0.0531], ["Si", 0.9988, 0.8326, 0.0526], ["Si", 0.0002, 0.3339, 0.0532], ["C", 0.1667, 0.5, 0.0668], ["C", 0.3333, 0.8333, 0.0668], ["C", 0.1667, 1.0, 0.0668], ["C", 0.3333, 0.3333, 0.0668], ["C", 0.5, 0.6667, 0.0668], ["C", 0.5, 0.1667, 0.0668], ["C", 0.6667, 0.5, 0.0668], ["C", 0.8333, 0.8333, 0.0668], ["C", 0.6667, 1.0, 0.0668], ["C", 0.8333, 0.3333, 0.0668], ["C", 0.0, 0.6667, 0.0668], ["C", 0.0, 0.1667, 0.0668], ["Si", 0.1667, 0.5, 0.1071], ["Si", 0.3333, 0.8333, 0.1071], ["Si", 0.1667, 1.0, 0.1071], ["Si", 0.3333, 0.3333, 0.1071], ["Si", 0.5, 0.6667, 0.1071], ["Si", 0.5, 0.1667, 0.1071], ["Si", 0.6667, 0.5, 0.1071], ["Si", 0.8333, 0.8333, 0.1071], ["Si", 0.6667, 1.0, 0.1071], ["Si", 0.8333, 0.3333, 0.1071], ["Si", 0.0, 0.6667, 0.1071], ["Si", 0.0, 0.1667, 0.1071], ["C", 0.1667, 0.6667, 0.1205], ["C", 0.3333, 0.0, 0.1205], ["C", 0.1667, 0.1667, 0.1205], ["C", 0.3333, 0.5, 0.1205], ["C", 0.5, 0.8333, 0.1205], ["C", 0.5, 0.3333, 0.1205], ["C", 0.6667, 0.6667, 0.1205], ["C", 0.8333, 0.0, 0.1205], ["C", 0.6667, 0.1667, 0.1205], ["C", 0.8333, 0.5, 0.1205], ["C", 0.0, 0.8333, 0.1205], ["C", 0.0, 0.3333, 0.1205], ["Si", 0.1667, 0.6667, 0.1607], ["Si", 0.3333, 0.0, 0.1607], ["Si", 0.1667, 0.1667, 0.1607], ["Si", 0.3333, 0.5, 0.1607], ["Si", 0.5, 0.8333, 0.1607], ["Si", 0.5, 0.3333, 0.1607], ["Si", 0.6667, 0.6667, 0.1607], ["Si", 0.8333, 0.0, 0.1607], ["Si", 0.6667, 0.1667, 0.1607], ["Si", 0.8333, 0.5, 0.1607], ["Si", 0.0, 0.8333, 0.1607], ["Si", 0.0, 0.3333, 0.1607], ["C", 1.0, 0.5, 0.1739], ["C", 0.1667, 0.8333, 0.1739], ["C", 0.0, 0.0, 0.1739], ["C", 0.1667, 0.3333, 0.1739], ["C", 0.3333, 0.6667, 0.1739], ["C", 0.3333, 0.1667, 0.1739], ["C", 0.5, 0.5, 0.1739], ["C", 0.6667, 0.8333, 0.1739], ["C", 0.5, 1.0, 0.1739], ["C", 0.6667, 0.3333, 0.1739], ["C", 0.8333, 0.6667, 0.1739], ["C", 0.8333, 0.1667, 0.1739], ["Si", 1.0, 0.5, 0.2142], ["Si", 0.1667, 0.8333, 0.2142], ["Si", 0.0, 0.0, 0.2142], ["Si", 0.1667, 0.3333, 0.2142], ["Si", 0.3333, 0.6667, 0.2142], ["Si", 0.3333, 0.1667, 0.2142], ["Si", 0.5, 0.5, 0.2142], ["Si", 0.6667, 0.8333, 0.2142], ["Si", 0.5, 1.0, 0.2142], ["Si", 0.6667, 0.3333, 0.2142], ["Si", 0.8333, 0.6667, 0.2142], ["Si", 0.8333, 0.1667, 0.2142], ["C", 0.1667, 0.6667, 0.2276], ["C", 0.3333, 0.0, 0.2276], ["C", 0.1667, 0.1667, 0.2276], ["C", 0.3333, 0.5, 0.2276], ["C", 0.5, 0.8333, 0.2276], ["C", 0.5, 0.3333, 0.2276], ["C", 0.6667, 0.6667, 0.2276], ["C", 0.8333, 0.0, 0.2276], ["C", 0.6667, 0.1667, 0.2276], ["C", 0.8333, 0.5, 0.2276], ["C", 0.0, 0.8333, 0.2276], ["C", 0.0, 0.3333, 0.2276], ["H", 0.1667, 0.6667, 0.2504], ["H", 0.3333, 0.0, 0.2504], ["H", 0.1667, 0.1667, 0.2504], ["H", 0.3333, 0.5, 0.2504], ["H", 0.5, 0.8333, 0.2504], ["H", 0.5, 0.3333, 0.2504], ["H", 0.6667, 0.6667, 0.2504], ["H", 0.8333, 0.0, 0.2504], ["H", 0.6667, 0.1667, 0.2504], ["H", 0.8333, 0.5, 0.2504], ["H", 0.0, 0.8333, 0.2504], ["H", 0.0, 0.3333, 0.2504], ["O", 0.4467, 0.6085, 0.832], ["Sm", 0.7999, 0.4297, 0.7129], ["Sm", 0.621, 0.9867, 0.9384], ["O", 0.6609, 0.3246, 0.9668], ["Lu", 0.8055, 0.9669, 0.6453], ["Lu", 0.2956, 0.4081, 0.7682], ["N", 0.6646, 0.8238, 0.9599], ["Lu", 0.1174, 0.0163, 0.7656], ["O", 0.1772, 0.8283, 0.9654], ["O", 0.0287, 0.5826, 0.7244], ["O", 0.053, 0.3999, 0.8385], ["Sm", 0.2522, 0.1244, 0.6305], ["O", 0.106, 0.1832, 0.897], ["O", 0.048, 0.4041, 0.9149], ["O", 0.711, 0.588, 0.7275], ["O", 0.8292, 0.1584, 0.6204], ["O", 0.3126, 0.0119, 0.7733], ["O", 0.5609, 0.0465, 0.7903], ["O", 0.2149, 0.4331, 0.6826], ["N", 0.1859, 0.3075, 0.6211], ["Sm", 0.5602, 0.2348, 0.7684], ["O", 0.4742, 0.4329, 0.9673], ["O", 0.4823, 0.4054, 0.7859], ["Sm", 0.0246, 0.8479, 0.9374], ["O", 0.8679, 0.6576, 0.6759], ["N", 0.0964, 0.9553, 0.7218], ["O", 0.8442, 0.273, 0.684], ["Sm", 0.6156, 0.132, 0.8749], ["O", 0.6006, 0.2791, 0.91], ["Lu", 0.0071, 0.2002, 0.9344], ["O", 0.5423, 0.5951, 0.6706], ["O", 0.4386, 0.5744, 0.7394], ["Lu", 0.6564, 0.9444, 0.8166], ["N", 0.8023, 0.4241, 0.7746], ["O", 0.8423, 0.667, 0.9629], ["O", 0.654, 0.3559, 0.6161], ["O", 0.7405, 0.5665, 0.8302], ["N", 0.294, 0.1514, 0.6744], ["Sm", 0.6776, 0.6444, 0.7722], ["Sm", 0.0482, 0.7006, 0.6476], ["Sm", 0.4118, 0.8501, 0.6438], ["O", 0.0054, 0.5065, 0.9651], ["N", 0.9759, 0.4896, 0.6225], ["Sm", 0.8256, 0.3733, 0.9317], ["O", 0.7713, 0.1598, 0.8359], ["O", 0.2574, 0.0274, 0.9114], ["O", 0.1656, 0.3337, 0.9649], ["O", 0.1609, 0.9302, 0.8472], ["O", 0.8303, 0.1774, 0.9652], ["O", 0.2805, 0.2702, 0.7354], ["Lu", 0.6814, 0.5442, 0.6463], ["O", 0.1933, 0.8744, 0.6162], ["O", 0.8474, 0.684, 0.6168], ["Sm", 0.4855, 0.7299, 0.874], ["O", 0.0321, 0.6394, 0.8167], ["Sm", 0.8411, 0.4109, 0.822], ["Lu", 0.884, 0.7977, 0.7078], ["N", 0.4743, 0.9151, 0.8987], ["Sm", 0.4932, 0.4233, 0.8335], ["Lu", 0.3567, 0.504, 0.6438], ["O", 0.6451, 0.8195, 0.6184], ["Lu", 0.3631, 0.0063, 0.8183], ["Sm", 0.0233, 0.3489, 0.6486], ["Lu", 0.0159, 0.6318, 0.7688], ["Sm", 0.3158, 0.9912, 0.7074], ["O", 0.6324, 0.3775, 0.6764], ["O", 0.8412, 0.9248, 0.8324], ["Lu", 0.2492, 0.8458, 0.8823], ["O", 0.0656, 0.7106, 0.9081], ["N", 0.8654, 0.9798, 0.6905], ["Lu", 0.443, 0.836, 0.7659], ["O", 0.2397, 0.2924, 0.8469], ["O", 0.6272, 0.995, 0.6652], ["Sm", 0.4391, 0.2036, 0.9418], ["O", 0.4566, 0.8724, 0.7231], ["O", 0.3536, 0.6608, 0.9659], ["N", 0.3918, 0.5442, 0.9047], ["O", 0.0178, 0.0263, 0.964], ["Sm", 0.1907, 0.6218, 0.9319], ["O", 0.6272, 0.8261, 0.7783], ["Sm", 0.6644, 0.2193, 0.6501], ["Sm", 0.252, 0.6279, 0.7137], ["Sm", 0.2315, 0.6144, 0.8218], ["Lu", 0.2483, 0.1311, 0.8719], ["Sm", 0.4821, 0.4447, 0.7073], ["O", 0.4813, 0.0318, 0.9669], ["Sm", 0.119, 0.1619, 0.7001], ["O", 0.5042, 0.489, 0.6156], ["O", 0.492, 0.0491, 0.6163], ["O", 0.9979, 0.9985, 0.6188], ["Sm", 0.6951, 0.0393, 0.7092], ["O", 0.1084, 0.2016, 0.7852], ["O", 0.5933, 0.1926, 0.7238], ["Lu", 0.9328, 0.7773, 0.8258], ["O", 0.4353, 0.8699, 0.8367], ["N", 0.3081, 0.6428, 0.6205], ["N", 0.2377, 0.6311, 0.7721], ["N", 0.2465, 0.7897, 0.6786], ["Lu", 0.1817, 0.4079, 0.8799], ["N", 0.9436, 0.7996, 0.7798], ["O", 0.7898, 0.1624, 0.9104], ["Lu", 0.501, 0.6099, 0.9442], ["N", 0.4575, 0.1885, 0.8468], ["O", 0.2414, 0.6439, 0.8742], ["Sm", 0.0063, 0.1741, 0.8273]]}, "definitions": "The barrier for holes is the channel's valence edge less the insulator's, and that for electrons is the insulator's conduction edge less the channel's. By our own rule, the glass's valence edge passes over one filled level for every 20 anions, which in oxides usually puts it 0.2 to 0.7 eV under the highest, and with nitrogen can put it further. Its conduction edge passes over up to as many empty levels that are spread over fewer than ten atoms.", "run_times": ["r²SCAN and HSE06 on the channel's crystal in our DFT code (8 atoms): 8 s on 16 vCPUs (Intel Xeon).", "melt, quench and vibrations of the glass with PET-MAD, 6 runs (99 atoms): 1,732 to 2,058 s each on 4 vCPUs (AMD EPYC).", "r²SCAN relaxation of the glass in our DFT code, 6 runs (99 atoms): 402 to 1,537 s each on 16 vCPUs (Intel Xeon).", "levels of the glass in our DFT code, once with HSE06 and twice with dielectric-dependent PBE0, 6 runs (99 atoms): 718 to 1,061 s each on 16 vCPUs (Intel Xeon).", "melt and quench of the insulator on the channel with PET-MAD, 10 runs (273 atoms): 756 to 3,607 s each on 16 vCPUs (AMD EPYC, Intel Xeon).", "r²SCAN relaxation of the stack in our DFT code, 10 runs (369 atoms): 290 to 799 s each on 16 vCPUs (Intel Xeon)."]}